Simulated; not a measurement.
{"formula": "NiGa2Se4", "space_group": "P-3m1", "property": "Bader charges", "method": {"name": "r²SCAN+rVV10, with Bader's analysis of the density", "program": "our DFT code", "known_error": "In our tests on over 100 crystals, our DFT code's and VASP's mean charges of an element differed by 0.01 e in the median, and by about 0.3 e at most, in perchlorates, where our DFT code's match a calculation with all the electrons."}, "notes": ["Sites are numbered by element in the order of the structure's list, and are given only where an element's atoms differ by 0.05 e or more.", "A Bader charge is not an oxidation state: in a salt it's usually smaller, and in an alloy it also counts how the atoms share the space.", "Our own script averages the atoms' charges, and gives any maximum of the density on a bond between two like atoms of a non-metal or metalloid to those atoms.", "The remaining notes are on the crystal's structure and ground state.", "Without a U, the gap in r²SCAN+rVV10 of a compound with moments on an open d shell can be several times too narrow.", "r²SCAN+rVV10 can choose the wrong magnetic order, or give one to a crystal that really has none."], "caution": "The crystal's structure or ground state is in some doubt; see the notes after the results.", "values": {"mean_charges_e": {"Ni": 0.71, "Ga": 1.04, "Se": -0.7}, "charges_of_unlike_sites_e": {"Se1": -0.66, "Se2": -0.73}, "mean_basin_volumes_Å3": {"Ni": 11.5, "Ga": 14.7, "Se": 29.2}}, "structure": {"cell": {"a": 3.787, "c": 12.687}, "sites": [["Ni", "1a", 0, 0, 0], ["Ga", "2d", "1/3", "2/3", 0.2818], ["Se", "2d", "1/3", "2/3", 0.0977], ["Se", "2d", "1/3", "2/3", 0.6296]], "relaxed_in": "r²SCAN+rVV10", "starting_structure": "a calculated one, made by putting other elements into a structure from the Materials Project or the Crystallography Open Database and relaxing it with the learned potential PET-OMat"}, "ground_state": {"method": "r²SCAN+rVV10", "program": "our DFT code", "energy_above_hull_meV_per_atom": 0, "magnetic_order": "antiferromagnetic"}, "notes_on_the_results": {"notes": ["The remaining notes are on the crystal's structure and ground state.", "A non-collinear magnetic order, of which none was calculated, is likely to be lower.", "In its magnetic order, a distortion shifts atoms by up to 0.05 Å, which is averaged out in the structure that is given."]}, "run_times": {"this_property": ["Our DFT code, r²SCAN+rVV10 single point with Bader charges (28 atoms, 144 k-points, spin-polarised): 3.5 min on 16 vCPUs (AMD EPYC)."]}}